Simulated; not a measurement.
{"material": "amorphous SiO₂/largely crystalline HfO₂ with an oxide layer of 75% In and 25% Lu", "family": "dipole layers between amorphous silica and largely crystalline hafnia", "design": {"dopant": "In", "codopant": "Lu", "share": 25}, "added_cations_1e14_per_cm2": {"In": 5.44, "Lu": 1.81}, "method": "Learned potentials made this structure. NEP89 quenched the two films, and PET-MAD relaxed them, and then, with every mass set to 25 u, melted the middle of the stack at 5000 K, held it at 3200 K for 4.5 ps, cooled it to 1400 K in 9 ps and then to 100 K, and relaxed it. r²SCAN at 500 eV (PAW, Γ point, dipole correction) then relaxed it for up to 12 steps, towards 0.12 eV/Å. Atoms tagged 0 stayed where the potentials put them, and those tagged 2 moved as one body. The undoped stacks' and crystalline oxides' values were calculated beforehand in the DFT code, with the same PAW files. A threshold shift is the vacuum step of a blank, which is the same stack with a layer of HfO₂, less this stack's.", "check_against_measurements": "This method missed its check: for six elements, differences between mean shifts were 0.32 V off, where 0.25 was allowed and predicting no change gives 0.44. That supports a large change's direction, and not its size. The other quantities are unchecked. No measured shift was compared for In. No measured shift was compared for Lu.", "limits": "There is no silicon channel, gate metal or fixed charge, and the layer was put at the interface by hand. The potentials have no explicit long-range electrostatics. PET-MAD's energies favour large dipoles more than r²SCAN's do, so it probably exaggerates differences between layers. The slab's free faces can set its gap. The melt's height is fixed by an assumed volume for each oxide, which the added thickness mostly repeats.", "note": "This is one small glass. Its step scatters from glass to glass by 0.6 to 1.2 V, depending on the layer, so only the mean of many is a prediction. A state's shares are as the DFT code divides it among the atoms, and another division would give other shares.", "zero_of_the_shifts": "The blank only adds HfO₂ to HfO₂, which should shift nothing, yet its vacuum step lies 0.26 ± 0.05 V from that of the stack with no layer, for an unknown cause. So the zero of these shifts is unsure by about that much, and those from the blank were mostly more negative than the measured ones. This layer's mean shift is negative from the blank and positive from the stack with no layer, so the calculation doesn't show which way it moves a threshold.", "threshold_shift_of_all_cells_V": {"mean": -0.205, "standard_error": 0.072, "cells": 127, "mean_from_the_stack_with_no_layer": 0.057}, "r2SCAN": {"vacuum_step_hafnia_less_silica_eV": -2.053, "slab_gap_eV": 3.508, "highest_filled_state_shares": {"Si": 0.0, "O": 0.94, "Hf": 0.06, "In": 0.0, "Lu": 0.0}, "lowest_empty_state_shares": {"Si": 0.05, "O": 0.56, "Hf": 0.05, "In": 0.31, "Lu": 0.02}, "threshold_shift_V": -0.029, "largest_force_left_eV_per_angstrom": 0.105, "dopants": {"In": {"effective_coordination_number": 4.51, "oxygen_bond_angstrom": 2.107, "share_of_its_oxygens_on_Si": 0.58, "share_of_its_oxygens_on_Hf": 0.5}, "Lu": {"effective_coordination_number": 5.53, "oxygen_bond_angstrom": 2.235, "share_of_its_oxygens_on_Si": 0.58, "share_of_its_oxygens_on_Hf": 0.58}}, "Si_O_Si_bridges": 36, "oxygens_on_one_Si": 24, "O_O_bonds": 0}, "structure_from_the_learned_potentials": {"cell_angstrom": [10.5, 10.5, 29.0], "elements": "Si Si Si O O Si O Si O O O O O Si O Si O Si O O O Si O O Si O O O O O Si Si Si O Si Si O Si O O O O Si O Si O O O O O Si Si O O O Si Si O O O Si O O Si O O O O O O O O Hf O O O Hf O O O O O O O O O O O Hf Hf O O O O Hf O Hf Hf Hf Hf Hf O O O O Hf O Hf O Hf Hf O O O O Hf O O Hf O Hf Hf Hf O O Hf Hf O Hf Hf O O O O Hf O O O O O O O O O In In O O In O Lu O In O O O O O O O O In Lu In", "tags": "10000010011110101010001000001111110011000001101000111111111011110110100012221221221222211111122111212121121212221121112221122111221221211122122111111111111111111111", "positions_angstrom": [[3.721, 7.639, 11.464], [4.351, 6.326, 8.811], [2.448, 8.462, 7.962], [2.838, 4.144, 6.122], [7.627, 9.33, 5.265], [5.653, 1.527, 7.712], [5.178, 0.661, 9.011], [7.677, 0.293, 5.959], [6.146, 0.677, 6.392], [1.405, 3.268, 10.206], [8.512, 2.354, 16.31], [3.801, 6.433, 10.33], [4.001, 9.11, 10.728], [7.079, 5.138, 6.065], [8.843, 3.201, 13.87], [1.261, 4.443, 6.372], [2.89, 1.047, 10.213], [0.442, 7.311, 6.313], [7.296, 3.284, 11.845], [1.574, 8.473, 6.579], [0.241, 3.421, 5.571], [9.214, 2.897, 5.887], [8.007, 7.759, 19.4], [8.537, 1.519, 5.228], [8.112, 7.9, 5.895], [5.745, 7.101, 8.653], [7.882, 7.853, 7.516], [10.353, 6.924, 7.764], [9.439, 3.959, 9.871], [1.622, 2.811, 14.735], [0.181, 7.368, 9.357], [8.298, 3.603, 15.342], [6.249, 0.031, 12.766], [0.54, 5.948, 10.119], [7.291, 6.694, 8.505], [4.309, 4.074, 6.801], [7.73, 7.318, 15.194], [5.156, 4.356, 15.345], [3.362, 9.729, 8.31], [4.557, 2.524, 7.113], [8.149, 4.062, 5.503], [8.451, 0.153, 7.377], [8.473, 1.536, 8.245], [5.662, 9.578, 13.923], [3.914, 10.386, 9.695], [7.405, 5.312, 7.656], [1.427, 8.376, 9.213], [3.285, 7.091, 7.877], [7.002, 2.208, 8.315], [9.685, 7.836, 5.46], [5.092, 7.014, 16.695], [9.122, 6.582, 15.594], [7.934, 6.574, 9.942], [2.209, 7.579, 12.158], [8.844, 9.728, 16.088], [1.822, 1.365, 13.948], [8.197, 2.188, 12.8], [9.1, 1.055, 9.622], [3.417, 3.313, 11.706], [4.376, 4.826, 8.235], [2.306, 2.274, 11.068], [4.932, 7.279, 12.473], [6.721, 3.976, 15.325], [0.438, 4.345, 9.507], [0.984, 4.418, 7.992], [5.271, 0.774, 11.725], [8.714, 6.484, 12.637], [9.368, 2.627, 7.485], [0.88, 5.682, 17.77], [7.318, 6.586, 5.33], [1.026, 5.926, 5.734], [5.529, 4.662, 5.875], [9.864, 6.382, 19.072], [3.998, 6.435, 21.949], [6.485, 1.188, 23.708], [3.998, 9.934, 21.951], [4.461, 2.346, 18.053], [6.527, 6.435, 21.752], [1.28, 6.431, 21.773], [0.058, 4.692, 20.154], [6.484, 4.686, 23.706], [3.685, 1.181, 23.769], [3.353, 0.922, 14.21], [8.925, 8.183, 23.772], [1.239, 4.681, 23.729], [6.485, 8.191, 23.702], [9.254, 2.928, 21.957], [2.185, 5.444, 15.355], [7.663, 8.553, 17.213], [4.607, 9.892, 19.115], [6.342, 6.666, 17.653], [4.602, 4.027, 13.845], [5.525, 4.686, 20.125], [6.527, 9.942, 21.748], [2.536, 6.432, 23.352], [2.628, 3.121, 18.541], [1.008, 2.998, 19.671], [0.353, 9.584, 15.894], [10.372, 1.18, 22.252], [0.78, 9.672, 19.195], [7.778, 9.933, 23.336], [5.234, 8.157, 20.102], [1.281, 9.933, 21.771], [9.097, 6.977, 17.199], [4.294, 0.528, 17.294], [2.536, 2.93, 23.352], [8.154, 1.631, 19.509], [10.369, 4.68, 22.254], [0.037, 8.013, 20.123], [7.777, 6.432, 23.339], [2.536, 9.932, 23.353], [9.254, 9.931, 21.955], [4.19, 3.589, 16.409], [2.708, 9.593, 19.135], [6.529, 2.931, 21.749], [9.318, 1.334, 17.788], [7.352, 9.485, 12.093], [6.266, 3.019, 18.098], [7.777, 2.929, 23.338], [3.685, 8.182, 23.768], [5.116, 4.684, 22.233], [1.964, 7.011, 16.598], [6.427, 6.504, 19.662], [1.282, 2.926, 21.77], [4.0, 2.933, 21.953], [7.167, 3.393, 19.75], [0.326, 6.911, 12.577], [9.963, 8.174, 10.672], [5.115, 8.186, 22.23], [5.117, 1.184, 22.232], [9.198, 9.876, 18.569], [1.241, 8.183, 23.729], [8.923, 4.679, 23.77], [6.921, 1.382, 13.503], [10.37, 8.182, 22.254], [10.465, 2.998, 17.973], [0.288, 1.137, 20.025], [0.64, 0.458, 17.322], [1.241, 1.184, 23.729], [8.927, 1.179, 23.771], [3.707, 6.948, 17.506], [9.255, 6.432, 21.96], [3.684, 4.684, 23.767], [6.541, 9.811, 18.351], [9.049, 10.079, 10.928], [4.111, 9.922, 15.377], [4.881, 1.203, 19.926], [5.068, 5.983, 15.448], [7.81, 9.952, 20.034], [9.19, 4.951, 15.629], [1.571, 3.841, 16.653], [2.354, 8.746, 15.556], [5.283, 2.732, 12.316], [8.096, 5.143, 19.423], [0.754, 8.356, 17.572], [5.483, 8.535, 16.302], [9.22, 1.138, 12.257], [0.814, 5.122, 12.744], [10.426, 7.308, 14.822], [1.551, 1.687, 12.369], [0.724, 0.292, 14.408], [8.383, 5.023, 11.19], [6.799, 7.696, 13.257], [2.512, 4.351, 13.527]]}, "structure_after_r2SCAN": {"cell_angstrom": [10.5, 10.5, 29.0], "elements": "Si Si Si O O Si O Si O O O O O Si O Si O Si O O O Si O O Si O O O O O Si Si Si O Si Si O Si O O O O Si O Si O O O O O Si Si O O O Si Si O O O Si O O Si O O O O O O O O Hf O O O Hf O O O O O O O O O O O Hf Hf O O O O Hf O Hf Hf Hf Hf Hf O O O O Hf O Hf O Hf Hf O O O O Hf O O Hf O Hf Hf Hf O O Hf Hf O Hf Hf O O O O Hf O O O O O O O O O In In O O In O Lu O In O O O O O O O O In Lu In", "tags": "10000010011110101010001000001111110011000001101000111111111011110110100012221221221222211111122111212121121212221121112221122111221221211122122111111111111111111111", "positions_angstrom": [[3.91, 7.686, 11.448], [4.351, 6.326, 8.811], [2.448, 8.462, 7.962], [2.838, 4.144, 6.122], [7.627, 9.33, 5.265], [5.653, 1.527, 7.712], [5.291, 0.571, 8.964], [7.677, 0.293, 5.959], [6.146, 0.677, 6.392], [1.818, 3.429, 10.174], [9.347, 2.598, 16.225], [3.852, 6.449, 10.343], [4.172, 9.129, 10.691], [7.079, 5.138, 6.065], [9.396, 3.158, 13.697], [1.261, 4.443, 6.372], [3.13, 1.102, 10.202], [0.442, 7.311, 6.313], [7.592, 3.127, 11.894], [1.574, 8.473, 6.579], [0.241, 3.421, 5.571], [9.214, 2.897, 5.887], [9.003, 7.983, 19.127], [8.537, 1.519, 5.228], [8.112, 7.9, 5.895], [5.745, 7.101, 8.653], [7.882, 7.853, 7.516], [10.353, 6.924, 7.764], [9.729, 3.841, 10.031], [2.392, 3.032, 14.644], [0.229, 7.343, 9.326], [8.977, 3.717, 15.151], [6.758, -0.089, 12.802], [0.682, 5.963, 10.112], [7.291, 6.694, 8.505], [4.309, 4.074, 6.801], [8.368, 7.627, 15.12], [5.872, 4.563, 15.173], [3.362, 9.729, 8.31], [4.557, 2.524, 7.113], [8.149, 4.062, 5.503], [8.451, 0.153, 7.377], [8.473, 1.536, 8.245], [6.142, 9.472, 13.971], [4.019, 10.362, 9.646], [7.405, 5.312, 7.656], [1.438, 8.394, 9.206], [3.285, 7.091, 7.877], [7.002, 2.208, 8.315], [9.685, 7.836, 5.46], [5.953, 7.118, 16.668], [9.742, 6.756, 15.353], [7.953, 6.476, 9.936], [2.409, 7.7, 12.124], [9.73, 10.032, 16.095], [2.518, 1.599, 13.867], [8.626, 2.098, 12.753], [9.059, 1.071, 9.639], [3.924, 3.358, 11.62], [4.376, 4.826, 8.235], [2.709, 2.417, 11.022], [5.13, 7.291, 12.428], [7.379, 4.026, 15.144], [0.651, 4.342, 9.558], [0.984, 4.418, 7.992], [5.802, 0.635, 11.745], [8.954, 6.348, 12.627], [9.368, 2.627, 7.485], [1.802, 5.748, 17.59], [7.318, 6.586, 5.33], [1.026, 5.926, 5.734], [5.529, 4.662, 5.875], [10.887, 6.625, 18.818], [5.113, 6.614, 21.783], [7.6, 1.368, 23.542], [5.113, 10.113, 21.785], [5.45, 2.548, 17.997], [7.642, 6.614, 21.585], [2.395, 6.61, 21.606], [1.07, 4.904, 19.978], [7.599, 4.865, 23.54], [4.801, 1.36, 23.603], [4.116, 1.209, 14.013], [10.04, 8.362, 23.606], [2.355, 4.86, 23.562], [7.6, 8.37, 23.535], [10.37, 3.107, 21.791], [3.013, 5.668, 15.181], [8.525, 8.716, 17.048], [5.65, 9.992, 18.783], [7.262, 6.729, 17.507], [5.217, 4.241, 13.719], [6.602, 4.865, 19.979], [7.642, 10.121, 21.581], [3.652, 6.611, 23.186], [3.649, 3.314, 18.52], [1.964, 3.182, 19.507], [1.194, 9.605, 15.767], [11.487, 1.359, 22.086], [1.838, 9.844, 19.067], [8.893, 10.112, 23.17], [6.321, 8.359, 19.902], [2.397, 10.112, 21.605], [9.946, 7.129, 16.938], [5.236, 0.821, 17.071], [3.652, 3.109, 23.185], [9.244, 1.864, 19.276], [11.484, 4.858, 22.088], [1.093, 8.175, 19.982], [8.893, 6.612, 23.172], [3.652, 10.111, 23.186], [10.369, 10.11, 21.789], [4.988, 3.845, 16.336], [3.759, 9.592, 18.738], [7.644, 3.11, 21.583], [10.303, 1.434, 17.512], [7.76, 9.304, 12.122], [7.234, 3.261, 17.956], [8.892, 3.108, 23.172], [4.8, 8.361, 23.602], [6.231, 4.863, 22.066], [2.909, 7.106, 16.54], [7.488, 6.672, 19.506], [2.397, 3.105, 21.604], [5.115, 3.112, 21.787], [8.245, 3.599, 19.543], [0.598, 6.873, 12.412], [10.013, 8.101, 10.622], [6.23, 8.365, 22.064], [6.232, 1.363, 22.066], [10.333, 10.103, 18.547], [2.356, 8.362, 23.563], [10.039, 4.858, 23.604], [7.445, 1.23, 13.58], [11.486, 8.361, 22.088], [11.547, 3.023, 17.739], [1.417, 1.292, 19.924], [1.654, 0.475, 17.144], [2.356, 1.363, 23.563], [10.042, 1.358, 23.604], [4.602, 6.779, 17.458], [10.37, 6.611, 21.794], [4.799, 4.863, 23.601], [7.63, 10.141, 18.165], [9.29, 10.039, 10.852], [4.776, 10.169, 15.353], [5.871, 1.304, 19.695], [5.956, 6.236, 15.261], [8.855, 10.186, 19.867], [9.746, 5.146, 15.308], [2.656, 3.976, 16.536], [3.179, 8.835, 15.47], [5.587, 2.502, 12.529], [9.145, 5.357, 19.205], [1.574, 8.348, 17.484], [6.129, 8.741, 16.582], [9.64, 1.018, 12.213], [1.286, 5.156, 12.674], [10.947, 7.483, 14.477], [2.0, 1.871, 12.361], [1.579, 0.43, 14.412], [8.495, 4.918, 11.168], [7.091, 7.52, 13.239], [3.126, 4.654, 13.316]]}, "run_times": ["melt and quench of 2 cells with the learned potential PET-MAD, 64 runs (164 atoms): 2,206 to 5,253 s each on 4 vCPUs (AMD EPYC, Intel Xeon).", "r²SCAN relaxation, 128 runs (164 atoms): 121 to 874 s each on 16 vCPUs (AMD EPYC, Intel Xeon).", "HSE06 single point, 4 runs (164 atoms): 380 to 559 s each on 16 vCPUs (AMD EPYC)."]}